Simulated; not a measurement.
{"formula": "BaGaGeH", "space_group": "P3m1", "property": "Seebeck coefficient against doping and temperature", "of": {"carriers": "holes"}, "method": {"name": "Boltzmann equation at a constant relaxation time, on r²SCAN's bands with spin–orbit coupling", "program": "The DFT code and BoltzTraP2 26.3.1", "known_error": "In our tests on 18 doped crystals with gaps under 1 eV in r²SCAN, it missed 76 measured coefficients by 24 μV/K in the median, and nine in ten by under 100."}, "notes": ["BoltzTraP2 interpolated the bands from 213 k-points that symmetry leaves distinct, and misses further points near the edges by about 3 meV.", "The undoped values hang on the gap, and the coefficient above all on the assumption that electrons and holes have the same relaxation time. At 300 and 600 K they hold only for a perfect crystal, since a real one's defects can outnumber so few carriers. At 300 K the coefficient can be tens of μV/K off, since the sums count no state over 18 kT from the Fermi level.", "Each mass is that of one parabolic band with as many holes and the same conductivity or Seebeck coefficient. Those are of the holes alone, and count the undoped crystal's own among them.", "The values without an axis are for grains of all orientations side by side.", "While one sign of carrier conducts, the coefficient depends on how the relaxation time changes with energy, and not on its length. The second set of values has scattering in proportion to the density of states, which in doped crystals missed measurements by more, nearly always falling short, and sometimes had the wrong sign.", "Doping only moves the Fermi level in the static crystal's bands, which is crude at 10²¹ per cm³. Phonon drag and polarons are left out, and whether the crystal can be so doped or so heated isn't calculated."], "caution": "Some of these results are doubtful; see the notes after them.", "values": {"net_doping_per_cm3": [1e+18, 1e+19, 1e+20, 1e+21], "seebeck_coefficient_microvolt_per_K": {"300 K": [400, 224, 99, 44], "600 K": [512, 352, 188, 93], "900 K": [-109, 389, 262, 136]}, "seebeck_coefficient_with_scattering_by_density_of_states_microvolt_per_K": {"300 K": [273, 114, 38, -1], "600 K": [120, 225, 88, 6], "900 K": [-309, -11, 132, 24]}, "seebeck_coefficient_by_axis_microvolt_per_K": {"a": {"300 K": [396, 222, 99, 43], "600 K": [508, 351, 187, 88], "900 K": [-128, 382, 259, 129]}, "c": {"300 K": [432, 245, 102, 55], "600 K": [546, 364, 194, 125], "900 K": [89, 438, 286, 172]}}, "conductivity_over_relaxation_time_1e18_per_ohm_m_s": {"300 K": [0.075, 0.69, 5.6, 43], "600 K": [0.06, 0.58, 5.2, 41], "900 K": [0.23, 0.52, 4.7, 37]}, "conductivity_over_relaxation_time_by_axis_1e18_per_ohm_m_s": {"a": {"300 K": [0.1, 0.92, 7.3, 56], "600 K": [0.08, 0.76, 6.9, 53], "900 K": [0.32, 0.69, 6.1, 47]}, "c": {"300 K": [0.023, 0.23, 2.1, 16], "600 K": [0.021, 0.21, 2.0, 17], "900 K": [0.059, 0.2, 1.8, 17]}}, "undoped_seebeck_coefficient_microvolt_per_K": {"300 K": -669, "600 K": -365, "900 K": -265}, "undoped_seebeck_coefficient_with_scattering_by_density_of_states_microvolt_per_K": {"300 K": -851, "600 K": -432, "900 K": -294}, "undoped_seebeck_coefficient_by_axis_microvolt_per_K": {"a": {"300 K": -683, "600 K": -378, "900 K": -276}, "c": {"300 K": -397, "600 K": -148, "900 K": -125}}, "undoped_conductivity_over_relaxation_time_1e18_per_ohm_m_s": {"300 K": 6.4e-05, "600 K": 0.026, "900 K": 0.27}, "undoped_conductivity_over_relaxation_time_by_axis_1e18_per_ohm_m_s": {"a": {"300 K": 9.1e-05, "600 K": 0.036, "900 K": 0.38}, "c": {"300 K": 9.7e-06, "600 K": 0.0043, "900 K": 0.061}}, "undoped_carriers_of_each_sign_per_cm3": {"300 K": 100000000000000.0, "600 K": 6.8e+16, "900 K": 1.2e+18}, "fermi_level_below_the_valence_band_top_eV": {"300 K": [-0.05, 0.02, 0.13, 0.36], "600 K": [-0.17, -0.05, 0.09, 0.33], "900 K": [-0.29, -0.16, 0.04, 0.3]}, "conductivity_mass_in_electron_masses": {"300 K": [0.38, 0.41, 0.5, 0.66], "600 K": [0.48, 0.49, 0.54, 0.69], "900 K": [0.57, 0.57, 0.6, 0.76]}, "seebeck_mass_in_electron_masses": {"300 K": [0.48, 0.55, 0.77, 1.5], "600 K": [0.75, 0.77, 0.93, 1.7], "900 K": [1.0, 1.1, 1.2, 1.8]}, "highest_power_factor_over_relaxation_time_1e10_W_per_m_K2_s": {"300 K": 8.4, "600 K": 35, "900 K": 68}, "doping_at_that_power_factor_per_cm3": {"300 K": 1e+21, "600 K": 1e+21, "900 K": 1e+21}, "seebeck_coefficient_at_that_power_factor_microvolt_per_K": {"300 K": 44, "600 K": 93, "900 K": 136}, "with_a_coefficient_of_at_least_100_microvolt_per_K": {"highest_power_factor_over_relaxation_time_1e10_W_per_m_K2_s": {"300 K": 5.5, "600 K": 32}, "doping_at_that_power_factor_per_cm3": {"300 K": 1e+20, "600 K": 7e+20}, "seebeck_coefficient_at_that_power_factor_microvolt_per_K": {"300 K": 101, "600 K": 101}}, "gap_of_these_bands_eV": 0.5}, "structure": {"cell": {"a": 4.326, "c": 5.252}, "sites": [["Ba", "1a", 0, 0, 0], ["Ga", "1b", "1/3", "2/3", 0.4523], ["Ge", "1c", "2/3", "1/3", 0.5525], ["H", "1b", "1/3", "2/3", 0.1246]], "relaxed_in": "r²SCAN", "starting_structure": "a calculated one from the Materials Project"}, "ground_state": {"method": "r²SCAN", "program": "dft", "energy_above_hull_meV_per_atom": 0, "magnetic_order": "none"}, "notes_on_the_results": {"notes": ["The undoped crystal's own electrons and holes change the coefficient by 10 μV/K or more up to 10¹⁸ per cm³ at 600 K and up to 10¹⁹ at 900 K, and the second set's often at heavier doping and lower temperature too. Those values, of which some even have their sign reversed, hang on the gap, and on giving electrons and holes the same relaxation time. r²SCAN usually makes a gap too narrow. HSE06 gives these bands a gap of 0.81 eV.", "The bands have a gap of 0.50 eV, against a gap of 0.57 eV without spin–orbit coupling.", "Within 0.3 eV of their top, the valence bands have maxima at A (one valley) and at A (one valley, 0.19 eV lower). Valleys with a barrier of under 15 meV between them count as one.", "The highest power factor is sought among the dopings of 10¹⁷ to 10²¹ per cm³ that give the coefficient the carriers' own sign, and leave the Fermi level within 0.5 eV of the gap. At 300, 600 and 900 K it is still rising at one of those limits. At 300 and 600 K its coefficient is under 100 μV/K in size, so the carriers' own conduction of heat would leave a poor thermoelectric.", "The remaining notes are on the crystal's structure and ground state.", "At its size, the gap in r²SCAN is typically 20 to 40% too narrow, by our tests, and can be under half the real one."]}, "run_times": {"this_property": ["r²SCAN+SOC single point with band energies, 3 runs (4 atoms, 288 k-points): from 13 s (bands at 60 k-points) to 33 s (bands at 63 k-points) on 4 vCPUs, summing to 68 s.", "r²SCAN+SOC single point with band energies (4 atoms, 288 k-points, bands at 106 k-points): 19 s on 16 vCPUs (Intel Xeon).", "BoltzTraP2, band interpolation and Boltzmann transport (4 atoms, 8 bands, 213 irreducible k-points): 23 s on 4 vCPUs (AMD EPYC).", "BoltzTraP2, band interpolation and search for valleys (4 atoms, 8 bands, 213 irreducible k-points): 33 s on 4 vCPUs (AMD EPYC).", "Together these used 13 vCPU-minutes."]}}